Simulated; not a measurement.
{"step": "Co(CH2CHCH2)* → Co* + CH2CHCH2*", "covered_by": "Si*, 18 in the cell, or 16.1 a nm²", "face": "CoSi₂(111)", "about": "Part of a network of reactions for the thermal atomic layer deposition of CoSi2 on itself. The slab was cut from the crystal at rev-vdW-DF2's lattice (a = 5.349 Å), and is 10.7 Å thick, with its lowest 50% of atoms held and Si outermost. In rev-vdW-DF2 it had the lowest surface energy of 18 endings of 9 low-index faces that aren't polar, each in its smallest cell, at chemical potentials midway between those of the film's equilibria with its two neighbouring solids. In rev-vdW-DF2's tests of this slab with Cl, CO and an adatom, a finer k-mesh than the energies' moved an energy of adsorption by up to 0.02 eV (1.6%), a wider cell (where the site was the same) by 0.01 eV (1.2%), and more held layers by 0.09 eV (7.5%), where the percentages are of those energies' mean size.", "method": "Plane-wave PAW DFT in our DFT code. rev-vdW-DF2 made the structures and vibrations, from starts that learned potentials proposed, and r²SCAN+rVV10, optB88-vdW and RPBE are single points on those structures. optB88-vdW is close kin to rev-vdW-DF2, so their agreement shows little. RPBE has no dispersion, so it binds large fragments too weakly, to the slab and to each other. A star marks what is adsorbed. Energies are electronic, with no zero-point energy unless they say so. PET-MAD ran with D3 dispersion. The slab is Co36Si72, with its lowest 54 atoms held, in a cell of 1.12 nm² by 30 Å, with a dipole correction. Its k-mesh is 2×2 shifted for structures and 3×3 shifted for energies, which are extrapolated from a Gaussian smearing of 0.2 eV. Each energy had a search for lower electronic states. rev-vdW-DF2's also tested for a magnet, and the other methods have spin only where it found one. In a bond or a structure the slab's atoms are marked (s) and the layer's (l), and z is from the slab's highest atom under the layer alone. Atoms count as bonded within 1.22 times the sum of their covalent radii plus 0.1 Å, and hollows of different stacking aren't told apart. Wavenumbers are with the slab held still, so by the reduced mass the stretch of a bond to one of its atoms is too low, by up to about half where that atom is much the lighter. The layer is held still too, so the stretch of a heavy atom's bond to one of its light atoms can be several times too low. The layer serves as the surface. Its atoms stay near their places in the lowest arrangement found in which all touch the slab, and none of the slab's moves by over about 1.8 Å. Each energy is taken against that layer alone. Whatever the equation names is added to the whole layer. Whether such a layer would form, or last at a process's temperature, isn't tested here. Each reactant and product is at its lowest found, in a cell of its own with the whole layer.", "the_layer_alone_in_rev-vdW-DF2": {"copies_by_their_bonds": {"Si to 1 Si": 9, "Si to 1 Co and 3 Si": 9}, "contacts_of_bonding_length_between_copies": {"Si–Si": 27}}, "search": "The learned potential PET-MAD began 32 scans, and refined the lowest. DFT tried 2 of its lowest paths, and a lower one may exist. Moves between sites are taken to be faster than the step.", "known_errors": ["Against 15 barriers of small molecules on Ru, Rh, Ir and NiAl, derived from measurements (three are those of functionals that match molecular beams, one of them RPBE), the mean absolute error was 0.41 eV (46% of the mean size) in rev-vdW-DF2, 0.50 (55%) in r²SCAN+rVV10, 0.35 (39%) in optB88-vdW and 0.16 (18%) in RPBE. On average rev-vdW-DF2 put the 7 from the gas 0.56 eV (77%) too low, the 5 splittings on the surface 0.29 eV (31%) too low and the 3 recombinations 0.28 eV (22%) too high. In rev-vdW-DF2, 29 differences between them of over 0.2 eV (0.87 on average) were 58% off, and 86% had the right sign. So rev-vdW-DF2 missed our pass mark (0.2 eV and 25%, with differences under 50% off and 85% right in sign). RPBE met it. Trends between faces are barely tested. No measured case had a halogen, a precursor or a large ligand, or was on Mo or a silicide.", "In all 26 whole reactions that were checked against tabulated enthalpies (of metal halides, carbonyls and RuO₄), all four methods put the way from the gaseous precursor to the film too far uphill, by a mean 1.6 to 1.9 eV a molecule (47% to 57% of the mean size). Their spread doesn't show this error, and how it's shared among the steps is unknown.", "That check is of clean faces. Among spectators only two values were checked, water's binding among O on Ru and CO's barrier to burning among O on Rh (with 0.44 of a layer, against the measured 0.5), and the mean absolute error was 0.18 eV (20% of the mean size) in rev-vdW-DF2, 0.33 (37%) in r²SCAN+rVV10, 0.18 (21%) in optB88-vdW and 0.27 (30%) in RPBE. These are too few for a pass.", "A lower arrangement may exist. A fragment that is no step's reactant has seldom had such a start.", "Of 161 random states and tops on covered faces, a search twice as long from another seed found one lower by over 0.1 eV for 29 (18%), by 1.12 eV at most, and only a higher one for 25. It found one for 1 of the 2 that had none.", "In 14 random cases with no spin in the narrower cells, VASP's r²SCAN+rVV10 gave the saddles' heights over their two ends within 0.008 eV of this program's on average (1.0% of their mean size), and 0.04 eV at worst."], "outcome": "The top is a saddle that was converged on DFT's forces, with a negative curvature along its mode. DFT relaxations from its two sides gave the structures before and after it. Those could stop at 0.05 eV/Å, so either may be a shelf and no true minimum.", "top_above_the_reactants_eV": {"covered": {"r²SCAN+rVV10": 0.97, "RPBE": 0.96}, "clean": {"rev-vdW-DF2": 0.94, "r²SCAN+rVV10": 0.77, "optB88-vdW": 0.84, "RPBE": 0.9}}, "top_above_the_products_eV": {"covered": {"r²SCAN+rVV10": 0.73, "optB88-vdW": 0.55, "RPBE": 0.49}, "clean": {"rev-vdW-DF2": 0.39, "r²SCAN+rVV10": 0.6, "optB88-vdW": 0.24, "RPBE": 0.23}}, "reaction_energy_eV": {"covered": {"rev-vdW-DF2": 0.28, "r²SCAN+rVV10": 0.24, "optB88-vdW": 0.34, "RPBE": 0.47, "range": "0.23 eV, 69% of their mean size (0.10 eV without RPBE)", "signs": "agree"}, "clean": {"rev-vdW-DF2": 0.55, "r²SCAN+rVV10": 0.17, "optB88-vdW": 0.6, "RPBE": 0.67}}, "rise_of_the_top_from_the_clean_face_eV": {"r²SCAN+rVV10": 0.69, "optB88-vdW": 0.49, "RPBE": 0.52, "signs": "agree"}, "rates": {"about": "By transition-state theory, at kT/h over the highest in free energy of the top and the two sides, with no tunnelling, diffusion or count of equivalent paths. Where two fragments meet, a constant is per site, and is to be multiplied by both coverages. The adsorbate's atoms vibrate harmonically on a rigid slab, with imaginary modes and those under 50 cm⁻¹ raised to that, which understates the entropy of what is loosely bound. They leave out the layer's own vibrations and the entropy of its arrangements.", "°C": [200, 300, 400], "forward": {"rev-vdW-DF2_zero_point_change_to_the_top_eV": -0.04, "rev-vdW-DF2_prefactor_over_the_top_at_300_°C_per_s": "2.8e+12", "log10_rate_constant_per_s": {"rev-vdW-DF2": [3.4, 5.0, 6.1], "r²SCAN+rVV10": [2.5, 4.3, 5.5], "optB88-vdW": [3.3, 4.9, 6.1], "RPBE": [2.6, 4.3, 5.6], "range": [0.9, 0.7, 0.6], "range_without_RPBE": [0.9, 0.7, 0.6]}}, "backward": {"rev-vdW-DF2_zero_point_change_to_the_top_eV": -0.03, "rev-vdW-DF2_prefactor_over_the_top_at_300_°C_per_s": "7.9e+13", "log10_rate_constant_per_s": {"rev-vdW-DF2": [7.7, 8.8, 9.7], "r²SCAN+rVV10": [6.4, 7.8, 8.8], "optB88-vdW": [8.3, 9.4, 10.1], "RPBE": [8.9, 9.8, 10.5], "range": [2.5, 2.0, 1.7], "range_without_RPBE": [1.9, 1.6, 1.3]}}}, "in_rev-vdW-DF2": {"apart": {"Co(CH2CHCH2)*": "Co to 4 Si", "Co*": "Co to 6 Si", "CH2CHCH2*": "C to 1 Si (×3)"}, "along_the_path": {"before": {"eV_against_the_top_on_the_structures_mesh": -0.2, "parting_Co1–C7_Å": 2.03, "bonded": "Co to 4 Si; C to 1 Si"}, "top": {"eV_against_the_top_on_the_structures_mesh": 0.0, "parting_Co1–C7_Å": 2.57, "bonded": "Co to 6 Si; C to 1 Si"}, "after": {"eV_against_the_top_on_the_structures_mesh": -0.21, "parting_Co1–C7_Å": 3.89, "bonded": "Co to 6 Si; C to 1 Si"}}, "at_the_top": {"bonds_to_the_slab_Å": {"Co1–Si(l)": [2.25, 2.26, 2.31, 2.41, 2.62, 2.64], "C2–Si(l)": [1.97]}, "own_bonds_Å": {"C2–H3": 1.1, "C2–H4": 1.1, "C2–C5": 1.48, "C5–H6": 1.1, "C5–C7": 1.36, "C7–H8": 1.09, "C7–H9": 1.09}, "bader_charge_e": -0.68, "bader_charges_e": {"Co1": -0.17, "C2": -0.57, "H3": 0.03, "H4": 0.04, "C5": -0.02, "H6": 0.03, "C7": -0.11, "H8": 0.04, "H9": 0.03}, "work_function_eV": {"the_layer_alone": 5.13, "with_it": 4.52}, "wavenumbers_cm-1": "64i 81 117 129 168 194 199 292 370 471 670 732 838 912 965 1005 1060 1177 1265 1367 1407 1539 2938 2992 3022 3034 3121", "structure_Å": "Co1 0.00 0.00 2.97; C2 -3.19 -1.97 4.50; H3 -2.72 -2.93 4.76; H4 -4.20 -1.92 4.94; C5 -2.37 -0.80 4.88; H6 -2.88 0.17 4.87; C7 -1.04 -0.83 5.17; H8 -0.53 0.08 5.52; H9 -0.51 -1.77 5.32; Si(l) 0.19 -2.20 2.51; Si(l) 0.19 2.23 1.57; Si(l) -1.79 1.26 2.46; Si(l) 2.00 1.14 2.79; Si(l) -1.65 -0.97 1.51; Si(l) 2.00 -0.97 1.57; Si(l) -3.51 -2.05 2.56"}}, "run_times": ["a search for a fragment's layers with the learned potential PET-MAD (134 atoms): 4,875 s on 16 vCPUs (AMD EPYC).", "anneals by molecular dynamics, and relaxations with a learned potential, and not DFT (126 atoms): 145 s on one shared H100.", "relaxations with a learned potential, and not DFT (126 atoms): 2 s on one shared H100.", "rev-vdW-DF2 relaxation of a slab in our DFT code, 3 runs (126 atoms): 55 to 218 s each on 16 vCPUs (AMD EPYC, Intel Xeon).", "rev-vdW-DF2 single point on a slab in our DFT code, with a search for lower electronic states, 4 runs (126 to 135 atoms): 33 to 623 s each on 16 vCPUs (AMD EPYC).", "a search for a fragment's poses with the learned potential PET-MAD (135 atoms): 1,211 s on 16 vCPUs (Intel Xeon).", "a search for a step's saddles with the learned potential PET-MAD (135 atoms): 3,982 s on 16 vCPUs (AMD EPYC).", "rev-vdW-DF2 search for a saddle and its ends in our DFT code, with the learned potential PET-MAD choosing the steps (135 atoms): 3,212 s on 16 vCPUs (Intel Xeon).", "r²SCAN+rVV10 single point on a slab in our DFT code, with a search for lower electronic states, 2 runs (126 to 135 atoms): 220 to 317 s each on 16 vCPUs (AMD EPYC).", "optB88-vdW single point on a slab in our DFT code, with a search for lower electronic states, 2 runs (126 to 135 atoms): 64 to 87 s each on 16 vCPUs (AMD EPYC).", "RPBE single point on a slab in our DFT code, with a search for lower electronic states, 2 runs (126 to 135 atoms): 60 to 93 s each on 16 vCPUs (AMD EPYC, Intel Xeon).", "rev-vdW-DF2 force constants of an adsorbate by finite differences in our DFT code, 2 runs (135 atoms): 781 to 1,444 s each on 16 vCPUs (AMD EPYC, Intel Xeon)."]}